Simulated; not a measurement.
{"series": "Cl atoms in place of O in amorphous In–Ga–Zn oxides with In:Zn = 1:1", "what_changes": "Ga's share of the cations, and the rate of cooling where the members' names differ in it", "about": "These values are gathered from the members' own records, and the series may have further members that aren't given here. A pair of members is compared in the methods that have both. The methods disagree on it if two put it in opposite orders, each by more than any stated margin, and it's otherwise too close to tell if one is within that margin. Signs are counted likewise. A percentage is null where the mean size is within the margin. Agreement between methods doesn't show that they're right.", "quantities": [{"quantity": "the mean over sites of the barrier of the lowest hop found at charge +1 (Cl moves to another place), in eV", "methods_and_checks": ["Plane-wave PAW DFT in our DFT code, in periodic amorphous cells of about 72 metal atoms that a learned potential quenched and r²SCAN relaxed. r²SCAN found the structures, and the hybrids are single points there. DD-PBE0 has 1/ε∞ of exact exchange, and HISS is a double range-separated hybrid. Each site is an O that was chosen at random, apart from its cell's others. \"HSE06, relaxed\" is no single point, but has each structure converged again in HSE06. At each charge DFT relaxed starting structures about the site. Where a first round of those gave a form of the wanted sort, with an even number of electrons, a learned potential proposed more. The lowest form of that sort was taken, which needn't be the lowest in the cell. Where hops were searched, it then settled, step by step, into any lower minimum that it reaches with its charge kept, either over less than 0.2 eV or, if that minimum is no hop away, by a way no higher than its lowest hop. The film wasn't annealed about it. At +1 it's the ion Cl⁻ at the chosen O's site, or within 2.5 Å of it. At −1, r²SCAN searched for a form that traps two further electrons on metals, of which one lies within 4.2 Å of that site or of the ion. Where there is none, or the level (+1/−1) lies over the conduction edge, it's a shallow donor as far as this search shows, and any such trap is at most metastable. Its starts had the ion at or beside its site, so that form and level are for an ion that has had no time to diffuse away. Parting into a neutral vacancy and a distant ion is often lower, and is estimated apart, where both were calculated. That adds the vacancy's formation energy to that of the added ion that is its cell's lowest in r²SCAN, with no interaction or barrier. Charge 0 wasn't searched, since all three traps of one electron that we tested gave it to the band in a larger cell. A hop moves the defect by over 1.5 Å, or changes which anions are bonded to each other. It keeps its charge all the way, and in r²SCAN has a barrier back of at least 0.15 eV. Ways on which the charge leaves for a band weren't aimed at, and don't count. A move of under 2.5 Å counts only if the ion both loses a metal and gains one. Changing places with an O was hardly searched. A hop may only cross the void that it's in, and leaving that can take several times as much, so the lowest doesn't show how mobile it is. Its hops were aimed at places between the film's atoms. Most leave its own site vacant, though an O may move in. Those by way of a second vacancy, which may be far lower, weren't searched. A hop's barrier is r²SCAN's highest saddle over the start, with no zero-point energy or correction for images. Where it has several, those within 0.1 eV of that one were tested too, and some lower ones, as where its prefactor is large. Its rate adds the waiting time over any of them that lengthens the wait by a quarter or more in some method. An untested one may still be the slowest. A rate is along that one way, and counts no time in any minimum but the start. A hop's end may fall further. A single hop may be undone, so these aren't the activation energies of diffusion. A hop is a site's lowest of its sort in r²SCAN, even where the defect would sooner ionise. A site has no value where none of that sort was converged, and may have none where its search suggests a lower one, so those that have one needn't be typical. Nor has it one in a method in which the hop is shallow, with a filled level at its start or a counted saddle over the conduction edge or within 0.3 eV of it. Of a site's hops that end with the same sort of bonds among anions, only the lowest counts, and none does where a lower way was left unjoined. Two sites that lead to one form and hop count once. The methods share their sites, so they can agree on a difference that is only the sites' scatter. At 14 sites of seven such defects in two compositions, r²SCAN's search was repeated with about twice the starts and paths. Two, of F and Cl in an O's place, found lower starts and hadn't ended. Of the others' 14 lowest barriers, eight stayed within 0.05 eV, and six fell, by 3 to 23%, so a lower hop is often missed. Converged again in cells four times as large, in r²SCAN at the lower cutoff, 13 barriers moved by 0.06 eV (root mean square; 4% of their mean), and one of them by about 20%. Another, which moves 26 atoms, didn't converge there. At the same structures, 94 r²SCAN barriers, none of them O₂'s, differed in VASP by 0.05 eV (root mean square; 4% of their mean), and the oxide ion's by 9%. Against the RPA at the same structures, 131 barriers of F, Cl, N₂ and the oxide ion differed by 8% in r²SCAN, 4% in HSE06, 5% in DD-PBE0 and 14% in HISS (root mean squares, over their mean of 1.3 eV). These defects' prefactors weren't tested, and nor was the harmonic approximation. We know of no measured barrier or rate that is surely this defect's, so these values are unchecked."], "members": [{"member": "In:Ga:Zn = 1:0:1, cooled at 10 K/ps", "note": "Over 6 of 7 sites, with a standard error of about 0.21.", "r²SCAN": 2.07, "HSE06": 2.09, "DD-PBE0": 2.1, "HISS": 2.21, "HSE06, relaxed": 2.1}, {"member": "In:Ga:Zn = 2:1:2, cooled at 10 K/ps", "note": "Over 5 of 7 sites, with a standard error of about 0.40. Those that have it needn't be typical.", "r²SCAN": 1.73, "HSE06": 1.7, "DD-PBE0": 1.69, "HISS": 1.69, "HSE06, relaxed": 1.69}, {"member": "In:Ga:Zn = 1:1:1, cooled at 10 K/ps", "note": "Over 12 of 16 sites, with a standard error of about 0.23. Those that have it needn't be typical.", "r²SCAN": 1.93, "HSE06": 1.99, "DD-PBE0": 2.01, "HISS": 2.12, "HSE06, relaxed": 2.0}, {"member": "In:Ga:Zn = 1:2:1, cooled at 10 K/ps", "note": "Over 8 of 8 sites, with a standard error of about 0.13.", "r²SCAN": 2.01, "HSE06": 2.05, "DD-PBE0": 2.06, "HISS": 2.14, "HSE06, relaxed": 2.05}, {"member": "In:Ga:Zn = 1:4:1, cooled at 10 K/ps", "note": "Over 8 of 8 sites, with a standard error of about 0.15.", "r²SCAN": 1.71, "HSE06": 1.74, "DD-PBE0": 1.76, "HISS": 1.84, "HSE06, relaxed": 1.74}], "agreement": {"margin": 0.57, "all methods": {"on_each_member's_sign": {"agree": 5, "disagree": 0}, "on_each_pair's_order": {"agree": 0, "disagree": 0, "too_close_to_tell": 10}}, "HSE06 against r²SCAN": {"on_each_member's_sign": {"agree": 5, "disagree": 0}, "on_each_pair's_order": {"agree": 0, "disagree": 0, "too_close_to_tell": 10}, "mean_difference": 0.024, "mean_absolute_difference_as_percent_of_the_mean_size": 1.9, "mean_absolute_difference_in_changes_between_members_as_percent_of_their_mean_size": null}, "DD-PBE0 against r²SCAN": {"on_each_member's_sign": {"agree": 5, "disagree": 0}, "on_each_pair's_order": {"agree": 0, "disagree": 0, "too_close_to_tell": 10}, "mean_difference": 0.034, "mean_absolute_difference_as_percent_of_the_mean_size": 2.6, "mean_absolute_difference_in_changes_between_members_as_percent_of_their_mean_size": null}, "HISS against r²SCAN": {"on_each_member's_sign": {"agree": 5, "disagree": 0}, "on_each_pair's_order": {"agree": 0, "disagree": 0, "too_close_to_tell": 10}, "mean_difference": 0.11, "mean_absolute_difference_as_percent_of_the_mean_size": 6.7, "mean_absolute_difference_in_changes_between_members_as_percent_of_their_mean_size": null}, "HSE06, relaxed against r²SCAN": {"on_each_member's_sign": {"agree": 5, "disagree": 0}, "on_each_pair's_order": {"agree": 0, "disagree": 0, "too_close_to_tell": 10}, "mean_difference": 0.026, "mean_absolute_difference_as_percent_of_the_mean_size": 2.2, "mean_absolute_difference_in_changes_between_members_as_percent_of_their_mean_size": null}}}, {"quantity": "the mean over sites of log10 of the rate per second of the lowest hop found at charge +1 (Cl moves to another place), at 400 °C", "methods_and_checks": ["Plane-wave PAW DFT in our DFT code, in periodic amorphous cells of about 72 metal atoms that a learned potential quenched and r²SCAN relaxed. r²SCAN found the structures, and the hybrids are single points there. DD-PBE0 has 1/ε∞ of exact exchange, and HISS is a double range-separated hybrid. Each site is an O that was chosen at random, apart from its cell's others. \"HSE06, relaxed\" is no single point, but has each structure converged again in HSE06. At each charge DFT relaxed starting structures about the site. Where a first round of those gave a form of the wanted sort, with an even number of electrons, a learned potential proposed more. The lowest form of that sort was taken, which needn't be the lowest in the cell. Where hops were searched, it then settled, step by step, into any lower minimum that it reaches with its charge kept, either over less than 0.2 eV or, if that minimum is no hop away, by a way no higher than its lowest hop. The film wasn't annealed about it. At +1 it's the ion Cl⁻ at the chosen O's site, or within 2.5 Å of it. At −1, r²SCAN searched for a form that traps two further electrons on metals, of which one lies within 4.2 Å of that site or of the ion. Where there is none, or the level (+1/−1) lies over the conduction edge, it's a shallow donor as far as this search shows, and any such trap is at most metastable. Its starts had the ion at or beside its site, so that form and level are for an ion that has had no time to diffuse away. Parting into a neutral vacancy and a distant ion is often lower, and is estimated apart, where both were calculated. That adds the vacancy's formation energy to that of the added ion that is its cell's lowest in r²SCAN, with no interaction or barrier. Charge 0 wasn't searched, since all three traps of one electron that we tested gave it to the band in a larger cell. A hop moves the defect by over 1.5 Å, or changes which anions are bonded to each other. It keeps its charge all the way, and in r²SCAN has a barrier back of at least 0.15 eV. Ways on which the charge leaves for a band weren't aimed at, and don't count. A move of under 2.5 Å counts only if the ion both loses a metal and gains one. Changing places with an O was hardly searched. A hop may only cross the void that it's in, and leaving that can take several times as much, so the lowest doesn't show how mobile it is. Its hops were aimed at places between the film's atoms. Most leave its own site vacant, though an O may move in. Those by way of a second vacancy, which may be far lower, weren't searched. A hop's barrier is r²SCAN's highest saddle over the start, with no zero-point energy or correction for images. Where it has several, those within 0.1 eV of that one were tested too, and some lower ones, as where its prefactor is large. Its rate adds the waiting time over any of them that lengthens the wait by a quarter or more in some method. An untested one may still be the slowest. A rate is along that one way, and counts no time in any minimum but the start. A hop's end may fall further. A single hop may be undone, so these aren't the activation energies of diffusion. A hop is a site's lowest of its sort in r²SCAN, even where the defect would sooner ionise. A site has no value where none of that sort was converged, and may have none where its search suggests a lower one, so those that have one needn't be typical. Nor has it one in a method in which the hop is shallow, with a filled level at its start or a counted saddle over the conduction edge or within 0.3 eV of it. Of a site's hops that end with the same sort of bonds among anions, only the lowest counts, and none does where a lower way was left unjoined. Rates are from harmonic transition-state theory with quantum modes and no thermal expansion, times Skodje and Truhlar's tunnelling factor for a parabolic barrier. A prefactor is one saddle's rate divided by exp(−barrier/kT), so it includes the zero-point energy, which the barrier leaves out. Every method's rate has r²SCAN's prefactor, in which any other mode within 15 cm⁻¹ of zero counts as 15. Two sites that lead to one form and hop count once. The methods share their sites, so they can agree on a difference that is only the sites' scatter. At 14 sites of seven such defects in two compositions, r²SCAN's search was repeated with about twice the starts and paths. Two, of F and Cl in an O's place, found lower starts and hadn't ended. Of the others' 14 lowest barriers, eight stayed within 0.05 eV, and six fell, by 3 to 23%, so a lower hop is often missed. Converged again in cells four times as large, in r²SCAN at the lower cutoff, 13 barriers moved by 0.06 eV (root mean square; 4% of their mean), and one of them by about 20%. Another, which moves 26 atoms, didn't converge there. At the same structures, 94 r²SCAN barriers, none of them O₂'s, differed in VASP by 0.05 eV (root mean square; 4% of their mean), and the oxide ion's by 9%. Against the RPA at the same structures, 131 barriers of F, Cl, N₂ and the oxide ion differed by 8% in r²SCAN, 4% in HSE06, 5% in DD-PBE0 and 14% in HISS (root mean squares, over their mean of 1.3 eV). These defects' prefactors weren't tested, and nor was the harmonic approximation. We know of no measured barrier or rate that is surely this defect's, so these values are unchecked."], "members": [{"member": "In:Ga:Zn = 1:0:1, cooled at 10 K/ps", "note": "Over 6 of 7 sites, with a standard error of about 1.45.", "r²SCAN": -2.3, "HSE06": -2.5, "DD-PBE0": -2.6, "HISS": -3.4, "HSE06, relaxed": -2.6}, {"member": "In:Ga:Zn = 2:1:2, cooled at 10 K/ps", "note": "Over 5 of 7 sites, with a standard error of about 3.01. Those that have it needn't be typical.", "r²SCAN": -0.8, "HSE06": -0.6, "DD-PBE0": -0.5, "HISS": -0.5, "HSE06, relaxed": -0.5}, {"member": "In:Ga:Zn = 1:1:1, cooled at 10 K/ps", "note": "Over 11 of 16 sites, with a standard error of about 1.59. Those that have it needn't be typical.", "r²SCAN": -0.4, "HSE06": -0.8, "DD-PBE0": -1.0, "HISS": -1.8, "HSE06, relaxed": -0.8}, {"member": "In:Ga:Zn = 1:2:1, cooled at 10 K/ps", "note": "Over 8 of 8 sites, with a standard error of about 0.98.", "r²SCAN": -2.5, "HSE06": -2.8, "DD-PBE0": -2.9, "HISS": -3.4, "HSE06, relaxed": -2.8}, {"member": "In:Ga:Zn = 1:4:1, cooled at 10 K/ps", "note": "Over 8 of 8 sites, with a standard error of about 1.14.", "r²SCAN": 0.4, "HSE06": 0.1, "DD-PBE0": 0.0, "HISS": -0.6, "HSE06, relaxed": 0.2}], "agreement": {"margin": 4.25, "all methods": {"on_each_member's_sign": {"agree": 0, "disagree": 0, "too_close_to_tell": 5}, "on_each_pair's_order": {"agree": 0, "disagree": 0, "too_close_to_tell": 10}}, "HSE06 against r²SCAN": {"on_each_member's_sign": {"agree": 0, "disagree": 0, "too_close_to_tell": 5}, "on_each_pair's_order": {"agree": 0, "disagree": 0, "too_close_to_tell": 10}, "mean_difference": -0.2, "mean_absolute_difference_as_percent_of_the_mean_size": null, "mean_absolute_difference_in_changes_between_members_as_percent_of_their_mean_size": null}, "DD-PBE0 against r²SCAN": {"on_each_member's_sign": {"agree": 0, "disagree": 0, "too_close_to_tell": 5}, "on_each_pair's_order": {"agree": 0, "disagree": 0, "too_close_to_tell": 10}, "mean_difference": -0.28, "mean_absolute_difference_as_percent_of_the_mean_size": null, "mean_absolute_difference_in_changes_between_members_as_percent_of_their_mean_size": null}, "HISS against r²SCAN": {"on_each_member's_sign": {"agree": 0, "disagree": 0, "too_close_to_tell": 5}, "on_each_pair's_order": {"agree": 0, "disagree": 0, "too_close_to_tell": 10}, "mean_difference": -0.82, "mean_absolute_difference_as_percent_of_the_mean_size": null, "mean_absolute_difference_in_changes_between_members_as_percent_of_their_mean_size": null}, "HSE06, relaxed against r²SCAN": {"on_each_member's_sign": {"agree": 0, "disagree": 0, "too_close_to_tell": 5}, "on_each_pair's_order": {"agree": 0, "disagree": 0, "too_close_to_tell": 10}, "mean_difference": -0.18, "mean_absolute_difference_as_percent_of_the_mean_size": null, "mean_absolute_difference_in_changes_between_members_as_percent_of_their_mean_size": null}}}, {"quantity": "the mean over sites of the level (+1/−1) from the conduction edge, in eV", "methods_and_checks": ["Plane-wave PAW DFT in our DFT code, in periodic amorphous cells of about 72 metal atoms that a learned potential quenched and r²SCAN relaxed. r²SCAN found the structures, and the hybrids are single points there. DD-PBE0 has 1/ε∞ of exact exchange, and HISS is a double range-separated hybrid. Each site is an O that was chosen at random, apart from its cell's others. \"HSE06, relaxed\" is no single point, but has each structure converged again in HSE06. At each charge DFT relaxed starting structures about the site. Where a first round of those gave a form of the wanted sort, with an even number of electrons, a learned potential proposed more. The lowest form of that sort was taken, which needn't be the lowest in the cell. Where hops were searched, it then settled, step by step, into any lower minimum that it reaches with its charge kept, either over less than 0.2 eV or, if that minimum is no hop away, by a way no higher than its lowest hop. The film wasn't annealed about it. At +1 it's the ion Cl⁻ at the chosen O's site, or within 2.5 Å of it. At −1, r²SCAN searched for a form that traps two further electrons on metals, of which one lies within 4.2 Å of that site or of the ion. Where there is none, or the level (+1/−1) lies over the conduction edge, it's a shallow donor as far as this search shows, and any such trap is at most metastable. Its starts had the ion at or beside its site, so that form and level are for an ion that has had no time to diffuse away. Parting into a neutral vacancy and a distant ion is often lower, and is estimated apart, where both were calculated. That adds the vacancy's formation energy to that of the added ion that is its cell's lowest in r²SCAN, with no interaction or barrier. Charge 0 wasn't searched, since all three traps of one electron that we tested gave it to the band in a larger cell. A formation energy has the Fermi level at the same method's conduction edge, counts Cl from ½Cl₂ and O from ½O₂ at rest, and has Kumagai and Oba's correction for a charge's images. A level (q/q′) is the Fermi level at which those charges' lowest forms tie. Unless they say otherwise, levels are counted from the same method's conduction edge in the perfect cell, with its atoms at rest, so a positive one is in the band. The valence edge is that cell's highest filled level, and a level under it means that the holes would rather be in the band. Two charges' forms may lie at different places, and what is calculated from both then includes the energy of that move. A site that has no such form, as one that traps nothing, has no value. Two sites that lead to one form count once. The methods share their sites, so they can agree on a difference that is only the sites' scatter. At 30 sites of ten such defects in three compositions, r²SCAN's search was repeated with up to twice the starts and other random shakes. Of their 55 forms, 51 kept their energy within 0.05 eV. The other four differed by 0.3 to 0.5 eV (20 to 35% of r²SCAN's mean gap), two each way, so a search can miss a lower form. The two that fell were among the five traps beside F or Cl, so the level (+1/−1) may well be too high, there by 0.15 eV. In cells four times as large, relaxed again in r²SCAN at the lower cutoff and with no new search, 55 formation energies moved by 0.13 eV, and 39 levels by 0.12 (root mean squares; both about 9% of that gap). Those of charged added O, of two holes and of two trapped electrons moved by up to 0.5. At the same structures, 16 r²SCAN levels differed in VASP by 0.04 eV, and 47 formation energies by 0.08 (root mean squares; 3 and 6% of that gap). At 15 sites this defect's formation energy at +1 was higher there, by 0.13 eV (9%) on average, for a reason that we haven't traced. From each method's conduction edge, 27 two-electron levels of added O, and of N, F or Cl in an O's place, lay on average 0.60 eV higher in r²SCAN than in the RPA with G₀W₀'s edge, and 0.42 higher in HSE06 (20 and 14% of G₀W₀'s gap). DD-PBE0's and HISS's differed from the RPA's by 2 and 4% of it (root mean squares). No energy or level of this defect in an amorphous film was compared with a measurement, so those and their trends with composition are unchecked. In crystals, the enthalpies of making ZnCl₂, GaCl₃ and InCl₃ from their metals' oxides and Cl₂, with O₂ given off, were compared with measured ones, at 298 K and with r²SCAN's harmonic modes. HSE06's were 0.06 eV off for each Cl (a root mean square; 25% of these small enthalpies), within our bar of 0.2 eV, r²SCAN's 28%, DD-PBE0's 24% and HISS's 9%. HSE06's changes between metals were off by 12% of the measured changes, within our bar of 50%. None has dispersion, which would lower these open crystals, so errors may cancel there. HSE06's gap of amorphous InGaZnO₄ is 21% under measured ones, and DD-PBE0's and HISS's are 8 to 9% over."], "members": [{"member": "In:Ga:Zn = 1:0:1, cooled at 10 K/ps", "note": "Over 5 of 7 sites, with a standard error of about 0.18. It leaves out the 1 at which r²SCAN found no trap. At 5 of the 5 the trap is shallow in r²SCAN, and a larger cell may not hold it. Hops were searched at 7 sites, which lets a form settle lower.", "r²SCAN": 1.37, "HSE06": 1.22, "DD-PBE0": 0.93, "HISS": 0.99, "HSE06, relaxed": 1.16}, {"member": "In:Ga:Zn = 2:1:2, cooled at 10 K/ps", "note": "Over 6 of 7 sites, with a standard error of about 0.23. At 5 of the 6 the trap is shallow in r²SCAN, and a larger cell may not hold it. Hops were searched at 7 sites, which lets a form settle lower.", "r²SCAN": 1.14, "HSE06": 0.97, "DD-PBE0": 0.62, "HISS": 0.73, "HSE06, relaxed": 0.93}, {"member": "In:Ga:Zn = 1:1:1, cooled at 10 K/ps", "note": "Over 13 of 16 sites, with a standard error of about 0.12. At 7 of the 13 the trap is shallow in r²SCAN, and a larger cell may not hold it. Hops were searched at 16 sites, which lets a form settle lower.", "r²SCAN": 0.92, "HSE06": 0.75, "DD-PBE0": 0.37, "HISS": 0.5, "HSE06, relaxed": 0.71}, {"member": "In:Ga:Zn = 1:2:1, cooled at 10 K/ps", "note": "Over 7 of 8 sites, with a standard error of about 0.13. At 5 of the 7 the trap is shallow in r²SCAN, and a larger cell may not hold it. Hops were searched at 6 sites, which lets a form settle lower.", "r²SCAN": 0.78, "HSE06": 0.59, "DD-PBE0": 0.18, "HISS": 0.37, "HSE06, relaxed": 0.56}, {"member": "In:Ga:Zn = 1:4:1, cooled at 10 K/ps", "note": "Over 8 of 8 sites, with a standard error of about 0.09. At 3 of the 8 the trap is shallow in r²SCAN, and a larger cell may not hold it. Hops were searched at 8 sites, which lets a form settle lower.", "r²SCAN": 0.7, "HSE06": 0.51, "DD-PBE0": 0.07, "HISS": 0.26, "HSE06, relaxed": 0.47}], "agreement": {"margin": 0.32, "all methods": {"on_each_member's_sign": {"agree": 3, "disagree": 0, "too_close_to_tell": 2}, "on_each_pair's_order": {"agree": 5, "disagree": 0, "too_close_to_tell": 5}}, "HSE06 against r²SCAN": {"on_each_member's_sign": {"agree": 5, "disagree": 0}, "on_each_pair's_order": {"agree": 5, "disagree": 0, "too_close_to_tell": 5}, "mean_difference": -0.174, "mean_absolute_difference_as_percent_of_the_mean_size": 17.7, "mean_absolute_difference_in_changes_between_members_as_percent_of_their_mean_size": 5.9}, "DD-PBE0 against r²SCAN": {"on_each_member's_sign": {"agree": 3, "disagree": 0, "too_close_to_tell": 2}, "on_each_pair's_order": {"agree": 5, "disagree": 0, "too_close_to_tell": 5}, "mean_difference": -0.548, "mean_absolute_difference_as_percent_of_the_mean_size": 55.8, "mean_absolute_difference_in_changes_between_members_as_percent_of_their_mean_size": 27.1}, "HISS against r²SCAN": {"on_each_member's_sign": {"agree": 4, "disagree": 0, "too_close_to_tell": 1}, "on_each_pair's_order": {"agree": 5, "disagree": 0, "too_close_to_tell": 5}, "mean_difference": -0.412, "mean_absolute_difference_as_percent_of_the_mean_size": 42.0, "mean_absolute_difference_in_changes_between_members_as_percent_of_their_mean_size": 7.6}, "HSE06, relaxed against r²SCAN": {"on_each_member's_sign": {"agree": 5, "disagree": 0}, "on_each_pair's_order": {"agree": 5, "disagree": 0, "too_close_to_tell": 5}, "mean_difference": -0.216, "mean_absolute_difference_as_percent_of_the_mean_size": 22.0, "mean_absolute_difference_in_changes_between_members_as_percent_of_their_mean_size": 2.9}}}, {"quantity": "the mean over sites of the formation energy at charge +1, in eV", "methods_and_checks": ["Plane-wave PAW DFT in our DFT code, in periodic amorphous cells of about 72 metal atoms that a learned potential quenched and r²SCAN relaxed. r²SCAN found the structures, and the hybrids are single points there. DD-PBE0 has 1/ε∞ of exact exchange, and HISS is a double range-separated hybrid. Each site is an O that was chosen at random, apart from its cell's others. \"HSE06, relaxed\" is no single point, but has each structure converged again in HSE06. At each charge DFT relaxed starting structures about the site. Where a first round of those gave a form of the wanted sort, with an even number of electrons, a learned potential proposed more. The lowest form of that sort was taken, which needn't be the lowest in the cell. Where hops were searched, it then settled, step by step, into any lower minimum that it reaches with its charge kept, either over less than 0.2 eV or, if that minimum is no hop away, by a way no higher than its lowest hop. The film wasn't annealed about it. At +1 it's the ion Cl⁻ at the chosen O's site, or within 2.5 Å of it. At −1, r²SCAN searched for a form that traps two further electrons on metals, of which one lies within 4.2 Å of that site or of the ion. Where there is none, or the level (+1/−1) lies over the conduction edge, it's a shallow donor as far as this search shows, and any such trap is at most metastable. Its starts had the ion at or beside its site, so that form and level are for an ion that has had no time to diffuse away. Parting into a neutral vacancy and a distant ion is often lower, and is estimated apart, where both were calculated. That adds the vacancy's formation energy to that of the added ion that is its cell's lowest in r²SCAN, with no interaction or barrier. Charge 0 wasn't searched, since all three traps of one electron that we tested gave it to the band in a larger cell. A formation energy has the Fermi level at the same method's conduction edge, counts Cl from ½Cl₂ and O from ½O₂ at rest, and has Kumagai and Oba's correction for a charge's images. A level (q/q′) is the Fermi level at which those charges' lowest forms tie. Unless they say otherwise, levels are counted from the same method's conduction edge in the perfect cell, with its atoms at rest, so a positive one is in the band. The valence edge is that cell's highest filled level, and a level under it means that the holes would rather be in the band. Two charges' forms may lie at different places, and what is calculated from both then includes the energy of that move. A site that has no such form, as one that traps nothing, has no value. Two sites that lead to one form count once. The methods share their sites, so they can agree on a difference that is only the sites' scatter. At 30 sites of ten such defects in three compositions, r²SCAN's search was repeated with up to twice the starts and other random shakes. Of their 55 forms, 51 kept their energy within 0.05 eV. The other four differed by 0.3 to 0.5 eV (20 to 35% of r²SCAN's mean gap), two each way, so a search can miss a lower form. The two that fell were among the five traps beside F or Cl, so the level (+1/−1) may well be too high, there by 0.15 eV. In cells four times as large, relaxed again in r²SCAN at the lower cutoff and with no new search, 55 formation energies moved by 0.13 eV, and 39 levels by 0.12 (root mean squares; both about 9% of that gap). Those of charged added O, of two holes and of two trapped electrons moved by up to 0.5. At the same structures, 16 r²SCAN levels differed in VASP by 0.04 eV, and 47 formation energies by 0.08 (root mean squares; 3 and 6% of that gap). At 15 sites this defect's formation energy at +1 was higher there, by 0.13 eV (9%) on average, for a reason that we haven't traced. From each method's conduction edge, 27 two-electron levels of added O, and of N, F or Cl in an O's place, lay on average 0.60 eV higher in r²SCAN than in the RPA with G₀W₀'s edge, and 0.42 higher in HSE06 (20 and 14% of G₀W₀'s gap). DD-PBE0's and HISS's differed from the RPA's by 2 and 4% of it (root mean squares). No energy or level of this defect in an amorphous film was compared with a measurement, so those and their trends with composition are unchecked. In crystals, the enthalpies of making ZnCl₂, GaCl₃ and InCl₃ from their metals' oxides and Cl₂, with O₂ given off, were compared with measured ones, at 298 K and with r²SCAN's harmonic modes. HSE06's were 0.06 eV off for each Cl (a root mean square; 25% of these small enthalpies), within our bar of 0.2 eV, r²SCAN's 28%, DD-PBE0's 24% and HISS's 9%. HSE06's changes between metals were off by 12% of the measured changes, within our bar of 50%. None has dispersion, which would lower these open crystals, so errors may cancel there. HSE06's gap of amorphous InGaZnO₄ is 21% under measured ones, and DD-PBE0's and HISS's are 8 to 9% over."], "members": [{"member": "In:Ga:Zn = 1:0:1, cooled at 10 K/ps", "note": "Over 7 of 7 sites, with a standard error of about 0.14. At 1 of the 7 sites r²SCAN found no trap for further electrons at the defect. Hops were searched at 7 sites, which lets a form settle lower.", "r²SCAN": 0.89, "HSE06": 1.09, "DD-PBE0": 1.38, "HISS": 1.44, "HSE06, relaxed": 1.13}, {"member": "In:Ga:Zn = 2:1:2, cooled at 10 K/ps", "note": "Over 7 of 7 sites, with a standard error of about 0.28. Hops were searched at 7 sites, which lets a form settle lower.", "r²SCAN": 1.39, "HSE06": 1.67, "DD-PBE0": 2.01, "HISS": 2.06, "HSE06, relaxed": 1.71}, {"member": "In:Ga:Zn = 1:1:1, cooled at 10 K/ps", "note": "Over 15 of 16 sites, with a standard error of about 0.16. Hops were searched at 16 sites, which lets a form settle lower.", "r²SCAN": 1.41, "HSE06": 1.71, "DD-PBE0": 2.08, "HISS": 2.09, "HSE06, relaxed": 1.74}, {"member": "In:Ga:Zn = 1:2:1, cooled at 10 K/ps", "note": "Over 8 of 8 sites, with a standard error of about 0.19. Hops were searched at 6 sites, which lets a form settle lower.", "r²SCAN": 1.33, "HSE06": 1.63, "DD-PBE0": 2.04, "HISS": 2.0, "HSE06, relaxed": 1.66}, {"member": "In:Ga:Zn = 1:4:1, cooled at 10 K/ps", "note": "Over 8 of 8 sites, with a standard error of about 0.16. Hops were searched at 8 sites, which lets a form settle lower.", "r²SCAN": 1.93, "HSE06": 2.29, "DD-PBE0": 2.75, "HISS": 2.79, "HSE06, relaxed": 2.31}], "agreement": {"margin": 0.4, "all methods": {"on_each_member's_sign": {"agree": 5, "disagree": 0}, "on_each_pair's_order": {"agree": 7, "disagree": 0, "too_close_to_tell": 3}}, "HSE06 against r²SCAN": {"on_each_member's_sign": {"agree": 5, "disagree": 0}, "on_each_pair's_order": {"agree": 7, "disagree": 0, "too_close_to_tell": 3}, "mean_difference": 0.288, "mean_absolute_difference_as_percent_of_the_mean_size": 20.7, "mean_absolute_difference_in_changes_between_members_as_percent_of_their_mean_size": 15.7}, "DD-PBE0 against r²SCAN": {"on_each_member's_sign": {"agree": 5, "disagree": 0}, "on_each_pair's_order": {"agree": 7, "disagree": 0, "too_close_to_tell": 3}, "mean_difference": 0.662, "mean_absolute_difference_as_percent_of_the_mean_size": 47.6, "mean_absolute_difference_in_changes_between_members_as_percent_of_their_mean_size": 34.7}, "HISS against r²SCAN": {"on_each_member's_sign": {"agree": 5, "disagree": 0}, "on_each_pair's_order": {"agree": 7, "disagree": 0, "too_close_to_tell": 3}, "mean_difference": 0.686, "mean_absolute_difference_as_percent_of_the_mean_size": 49.4, "mean_absolute_difference_in_changes_between_members_as_percent_of_their_mean_size": 29.2}, "HSE06, relaxed against r²SCAN": {"on_each_member's_sign": {"agree": 5, "disagree": 0}, "on_each_pair's_order": {"agree": 7, "disagree": 0, "too_close_to_tell": 3}, "mean_difference": 0.32, "mean_absolute_difference_as_percent_of_the_mean_size": 23.0, "mean_absolute_difference_in_changes_between_members_as_percent_of_their_mean_size": 13.4}}}, {"quantity": "the mean over sites of the formation energy at charge −1, in eV", "methods_and_checks": ["Plane-wave PAW DFT in our DFT code, in periodic amorphous cells of about 72 metal atoms that a learned potential quenched and r²SCAN relaxed. r²SCAN found the structures, and the hybrids are single points there. DD-PBE0 has 1/ε∞ of exact exchange, and HISS is a double range-separated hybrid. Each site is an O that was chosen at random, apart from its cell's others. \"HSE06, relaxed\" is no single point, but has each structure converged again in HSE06. At each charge DFT relaxed starting structures about the site. Where a first round of those gave a form of the wanted sort, with an even number of electrons, a learned potential proposed more. The lowest form of that sort was taken, which needn't be the lowest in the cell. Where hops were searched, it then settled, step by step, into any lower minimum that it reaches with its charge kept, either over less than 0.2 eV or, if that minimum is no hop away, by a way no higher than its lowest hop. The film wasn't annealed about it. At +1 it's the ion Cl⁻ at the chosen O's site, or within 2.5 Å of it. At −1, r²SCAN searched for a form that traps two further electrons on metals, of which one lies within 4.2 Å of that site or of the ion. Where there is none, or the level (+1/−1) lies over the conduction edge, it's a shallow donor as far as this search shows, and any such trap is at most metastable. Its starts had the ion at or beside its site, so that form and level are for an ion that has had no time to diffuse away. Parting into a neutral vacancy and a distant ion is often lower, and is estimated apart, where both were calculated. That adds the vacancy's formation energy to that of the added ion that is its cell's lowest in r²SCAN, with no interaction or barrier. Charge 0 wasn't searched, since all three traps of one electron that we tested gave it to the band in a larger cell. A formation energy has the Fermi level at the same method's conduction edge, counts Cl from ½Cl₂ and O from ½O₂ at rest, and has Kumagai and Oba's correction for a charge's images. A level (q/q′) is the Fermi level at which those charges' lowest forms tie. Unless they say otherwise, levels are counted from the same method's conduction edge in the perfect cell, with its atoms at rest, so a positive one is in the band. The valence edge is that cell's highest filled level, and a level under it means that the holes would rather be in the band. Two charges' forms may lie at different places, and what is calculated from both then includes the energy of that move. A site that has no such form, as one that traps nothing, has no value. Two sites that lead to one form count once. The methods share their sites, so they can agree on a difference that is only the sites' scatter. At 30 sites of ten such defects in three compositions, r²SCAN's search was repeated with up to twice the starts and other random shakes. Of their 55 forms, 51 kept their energy within 0.05 eV. The other four differed by 0.3 to 0.5 eV (20 to 35% of r²SCAN's mean gap), two each way, so a search can miss a lower form. The two that fell were among the five traps beside F or Cl, so the level (+1/−1) may well be too high, there by 0.15 eV. In cells four times as large, relaxed again in r²SCAN at the lower cutoff and with no new search, 55 formation energies moved by 0.13 eV, and 39 levels by 0.12 (root mean squares; both about 9% of that gap). Those of charged added O, of two holes and of two trapped electrons moved by up to 0.5. At the same structures, 16 r²SCAN levels differed in VASP by 0.04 eV, and 47 formation energies by 0.08 (root mean squares; 3 and 6% of that gap). At 15 sites this defect's formation energy at +1 was higher there, by 0.13 eV (9%) on average, for a reason that we haven't traced. From each method's conduction edge, 27 two-electron levels of added O, and of N, F or Cl in an O's place, lay on average 0.60 eV higher in r²SCAN than in the RPA with G₀W₀'s edge, and 0.42 higher in HSE06 (20 and 14% of G₀W₀'s gap). DD-PBE0's and HISS's differed from the RPA's by 2 and 4% of it (root mean squares). No energy or level of this defect in an amorphous film was compared with a measurement, so those and their trends with composition are unchecked. In crystals, the enthalpies of making ZnCl₂, GaCl₃ and InCl₃ from their metals' oxides and Cl₂, with O₂ given off, were compared with measured ones, at 298 K and with r²SCAN's harmonic modes. HSE06's were 0.06 eV off for each Cl (a root mean square; 25% of these small enthalpies), within our bar of 0.2 eV, r²SCAN's 28%, DD-PBE0's 24% and HISS's 9%. HSE06's changes between metals were off by 12% of the measured changes, within our bar of 50%. None has dispersion, which would lower these open crystals, so errors may cancel there. HSE06's gap of amorphous InGaZnO₄ is 21% under measured ones, and DD-PBE0's and HISS's are 8 to 9% over."], "members": [{"member": "In:Ga:Zn = 1:0:1, cooled at 10 K/ps", "note": "Over 5 of 7 sites, with a standard error of about 0.38. Those that have it needn't be typical. At 1 of the 7 sites r²SCAN found no trap for further electrons at the defect. At 5 of the 5 the trap is shallow in r²SCAN, and a larger cell may not hold it. Hops were searched at 7 sites, which lets a form settle lower.", "r²SCAN": 3.64, "HSE06": 3.53, "DD-PBE0": 3.24, "HISS": 3.4, "HSE06, relaxed": 3.45}, {"member": "In:Ga:Zn = 2:1:2, cooled at 10 K/ps", "note": "Over 6 of 7 sites, with a standard error of about 0.61. At 5 of the 6 the trap is shallow in r²SCAN, and a larger cell may not hold it. Hops were searched at 7 sites, which lets a form settle lower.", "r²SCAN": 3.64, "HSE06": 3.57, "DD-PBE0": 3.23, "HISS": 3.51, "HSE06, relaxed": 3.54}, {"member": "In:Ga:Zn = 1:1:1, cooled at 10 K/ps", "note": "Over 14 of 16 sites, with a standard error of about 0.17. At 8 of the 14 the trap is shallow in r²SCAN, and a larger cell may not hold it. Hops were searched at 16 sites, which lets a form settle lower.", "r²SCAN": 3.23, "HSE06": 3.18, "DD-PBE0": 2.79, "HISS": 3.05, "HSE06, relaxed": 3.13}, {"member": "In:Ga:Zn = 1:2:1, cooled at 10 K/ps", "note": "Over 7 of 8 sites, with a standard error of about 0.15. At 5 of the 7 the trap is shallow in r²SCAN, and a larger cell may not hold it. Hops were searched at 6 sites, which lets a form settle lower.", "r²SCAN": 2.91, "HSE06": 2.83, "DD-PBE0": 2.41, "HISS": 2.74, "HSE06, relaxed": 2.79}, {"member": "In:Ga:Zn = 1:4:1, cooled at 10 K/ps", "note": "Over 8 of 8 sites, with a standard error of about 0.07. At 3 of the 8 the trap is shallow in r²SCAN, and a larger cell may not hold it. Hops were searched at 8 sites, which lets a form settle lower.", "r²SCAN": 3.32, "HSE06": 3.31, "DD-PBE0": 2.89, "HISS": 3.31, "HSE06, relaxed": 3.26}], "agreement": {"margin": 0.86, "all methods": {"on_each_member's_sign": {"agree": 5, "disagree": 0}, "on_each_pair's_order": {"agree": 0, "disagree": 0, "too_close_to_tell": 10}}, "HSE06 against r²SCAN": {"on_each_member's_sign": {"agree": 5, "disagree": 0}, "on_each_pair's_order": {"agree": 0, "disagree": 0, "too_close_to_tell": 10}, "mean_difference": -0.064, "mean_absolute_difference_as_percent_of_the_mean_size": 1.9, "mean_absolute_difference_in_changes_between_members_as_percent_of_their_mean_size": null}, "DD-PBE0 against r²SCAN": {"on_each_member's_sign": {"agree": 5, "disagree": 0}, "on_each_pair's_order": {"agree": 0, "disagree": 0, "too_close_to_tell": 10}, "mean_difference": -0.436, "mean_absolute_difference_as_percent_of_the_mean_size": 13.0, "mean_absolute_difference_in_changes_between_members_as_percent_of_their_mean_size": null}, "HISS against r²SCAN": {"on_each_member's_sign": {"agree": 5, "disagree": 0}, "on_each_pair's_order": {"agree": 0, "disagree": 0, "too_close_to_tell": 10}, "mean_difference": -0.146, "mean_absolute_difference_as_percent_of_the_mean_size": 4.4, "mean_absolute_difference_in_changes_between_members_as_percent_of_their_mean_size": null}, "HSE06, relaxed against r²SCAN": {"on_each_member's_sign": {"agree": 5, "disagree": 0}, "on_each_pair's_order": {"agree": 0, "disagree": 0, "too_close_to_tell": 10}, "mean_difference": -0.114, "mean_absolute_difference_as_percent_of_the_mean_size": 3.4, "mean_absolute_difference_in_changes_between_members_as_percent_of_their_mean_size": null}}}, {"quantity": "the mean over sites of the Fermi level at which the ion at charge +1 would take two electrons and part into a neutral vacancy and a distant ion, from the conduction edge, in eV", "methods_and_checks": ["Plane-wave PAW DFT in our DFT code, in periodic amorphous cells of about 72 metal atoms that a learned potential quenched and r²SCAN relaxed. r²SCAN found the structures, and the hybrids are single points there. DD-PBE0 has 1/ε∞ of exact exchange, and HISS is a double range-separated hybrid. Each site is an O that was chosen at random, apart from its cell's others. \"HSE06, relaxed\" is no single point, but has each structure converged again in HSE06. At each charge DFT relaxed starting structures about the site. Where a first round of those gave a form of the wanted sort, with an even number of electrons, a learned potential proposed more. The lowest form of that sort was taken, which needn't be the lowest in the cell. Where hops were searched, it then settled, step by step, into any lower minimum that it reaches with its charge kept, either over less than 0.2 eV or, if that minimum is no hop away, by a way no higher than its lowest hop. The film wasn't annealed about it. At +1 it's the ion Cl⁻ at the chosen O's site, or within 2.5 Å of it. At −1, r²SCAN searched for a form that traps two further electrons on metals, of which one lies within 4.2 Å of that site or of the ion. Where there is none, or the level (+1/−1) lies over the conduction edge, it's a shallow donor as far as this search shows, and any such trap is at most metastable. Its starts had the ion at or beside its site, so that form and level are for an ion that has had no time to diffuse away. Parting into a neutral vacancy and a distant ion is often lower, and is estimated apart, where both were calculated. That adds the vacancy's formation energy to that of the added ion that is its cell's lowest in r²SCAN, with no interaction or barrier. Charge 0 wasn't searched, since all three traps of one electron that we tested gave it to the band in a larger cell. A formation energy has the Fermi level at the same method's conduction edge, counts Cl from ½Cl₂ and O from ½O₂ at rest, and has Kumagai and Oba's correction for a charge's images. A level (q/q′) is the Fermi level at which those charges' lowest forms tie. Unless they say otherwise, levels are counted from the same method's conduction edge in the perfect cell, with its atoms at rest, so a positive one is in the band. The valence edge is that cell's highest filled level, and a level under it means that the holes would rather be in the band. Two charges' forms may lie at different places, and what is calculated from both then includes the energy of that move. A site that has no such form, as one that traps nothing, has no value. Two sites that lead to one form count once. The methods share their sites, so they can agree on a difference that is only the sites' scatter. At 30 sites of ten such defects in three compositions, r²SCAN's search was repeated with up to twice the starts and other random shakes. Of their 55 forms, 51 kept their energy within 0.05 eV. The other four differed by 0.3 to 0.5 eV (20 to 35% of r²SCAN's mean gap), two each way, so a search can miss a lower form. The two that fell were among the five traps beside F or Cl, so the level (+1/−1) may well be too high, there by 0.15 eV. In cells four times as large, relaxed again in r²SCAN at the lower cutoff and with no new search, 55 formation energies moved by 0.13 eV, and 39 levels by 0.12 (root mean squares; both about 9% of that gap). Those of charged added O, of two holes and of two trapped electrons moved by up to 0.5. At the same structures, 16 r²SCAN levels differed in VASP by 0.04 eV, and 47 formation energies by 0.08 (root mean squares; 3 and 6% of that gap). At 15 sites this defect's formation energy at +1 was higher there, by 0.13 eV (9%) on average, for a reason that we haven't traced. From each method's conduction edge, 27 two-electron levels of added O, and of N, F or Cl in an O's place, lay on average 0.60 eV higher in r²SCAN than in the RPA with G₀W₀'s edge, and 0.42 higher in HSE06 (20 and 14% of G₀W₀'s gap). DD-PBE0's and HISS's differed from the RPA's by 2 and 4% of it (root mean squares). No energy or level of this defect in an amorphous film was compared with a measurement, so those and their trends with composition are unchecked. In crystals, the enthalpies of making ZnCl₂, GaCl₃ and InCl₃ from their metals' oxides and Cl₂, with O₂ given off, were compared with measured ones, at 298 K and with r²SCAN's harmonic modes. HSE06's were 0.06 eV off for each Cl (a root mean square; 25% of these small enthalpies), within our bar of 0.2 eV, r²SCAN's 28%, DD-PBE0's 24% and HISS's 9%. HSE06's changes between metals were off by 12% of the measured changes, within our bar of 50%. None has dispersion, which would lower these open crystals, so errors may cancel there. HSE06's gap of amorphous InGaZnO₄ is 21% under measured ones, and DD-PBE0's and HISS's are 8 to 9% over."], "members": [{"member": "In:Ga:Zn = 1:0:1, cooled at 10 K/ps", "note": "Over 4 of 7 sites, with a standard error of about 0.10. Those that have it needn't be typical. At 1 of the 4 the vacancy is shallow in r²SCAN. Hops were searched at 7 sites, which lets a form settle lower.", "r²SCAN": 0.87, "HSE06": 0.76, "DD-PBE0": 0.46, "HISS": 0.61, "HSE06, relaxed": 0.71}, {"member": "In:Ga:Zn = 2:1:2, cooled at 10 K/ps", "note": "Over 7 of 7 sites, with a standard error of about 0.10. At 2 of the 7 the vacancy is shallow in r²SCAN. Hops were searched at 7 sites, which lets a form settle lower.", "r²SCAN": 0.77, "HSE06": 0.57, "DD-PBE0": 0.22, "HISS": 0.29, "HSE06, relaxed": 0.53}, {"member": "In:Ga:Zn = 1:1:1, cooled at 10 K/ps", "note": "Over 15 of 16 sites, with a standard error of about 0.10. At 1 of the 15 the vacancy is shallow in r²SCAN. Hops were searched at 16 sites, which lets a form settle lower.", "r²SCAN": 0.6, "HSE06": 0.44, "DD-PBE0": 0.05, "HISS": 0.2, "HSE06, relaxed": 0.41}, {"member": "In:Ga:Zn = 1:2:1, cooled at 10 K/ps", "note": "Over 6 of 8 sites, with a standard error of about 0.16. Those that have it needn't be typical. Hops were searched at 6 sites, which lets a form settle lower.", "r²SCAN": 0.64, "HSE06": 0.46, "DD-PBE0": 0.04, "HISS": 0.24, "HSE06, relaxed": 0.42}, {"member": "In:Ga:Zn = 1:4:1, cooled at 10 K/ps", "note": "Over 6 of 8 sites, with a standard error of about 0.10. Those that have it needn't be typical. At 1 of the 6 the vacancy is shallow in r²SCAN. Hops were searched at 8 sites, which lets a form settle lower.", "r²SCAN": 0.52, "HSE06": 0.3, "DD-PBE0": -0.16, "HISS": -0.03, "HSE06, relaxed": 0.27}], "agreement": {"margin": 0.23, "all methods": {"on_each_member's_sign": {"agree": 1, "disagree": 0, "too_close_to_tell": 4}, "on_each_pair's_order": {"agree": 3, "disagree": 0, "too_close_to_tell": 7}}, "HSE06 against r²SCAN": {"on_each_member's_sign": {"agree": 5, "disagree": 0}, "on_each_pair's_order": {"agree": 3, "disagree": 0, "too_close_to_tell": 7}, "mean_difference": -0.174, "mean_absolute_difference_as_percent_of_the_mean_size": 25.6, "mean_absolute_difference_in_changes_between_members_as_percent_of_their_mean_size": null}, "DD-PBE0 against r²SCAN": {"on_each_member's_sign": {"agree": 1, "disagree": 0, "too_close_to_tell": 4}, "on_each_pair's_order": {"agree": 3, "disagree": 0, "too_close_to_tell": 7}, "mean_difference": -0.558, "mean_absolute_difference_as_percent_of_the_mean_size": 82.1, "mean_absolute_difference_in_changes_between_members_as_percent_of_their_mean_size": null}, "HISS against r²SCAN": {"on_each_member's_sign": {"agree": 3, "disagree": 0, "too_close_to_tell": 2}, "on_each_pair's_order": {"agree": 3, "disagree": 0, "too_close_to_tell": 7}, "mean_difference": -0.418, "mean_absolute_difference_as_percent_of_the_mean_size": 61.5, "mean_absolute_difference_in_changes_between_members_as_percent_of_their_mean_size": null}, "HSE06, relaxed against r²SCAN": {"on_each_member's_sign": {"agree": 5, "disagree": 0}, "on_each_pair's_order": {"agree": 3, "disagree": 0, "too_close_to_tell": 7}, "mean_difference": -0.212, "mean_absolute_difference_as_percent_of_the_mean_size": 31.2, "mean_absolute_difference_in_changes_between_members_as_percent_of_their_mean_size": null}}}, {"quantity": "the mean over sites of the energy of filling the same site's vacancy from ½Cl₂, from charge 0 to +1, with electrons at the conduction edge, in eV", "methods_and_checks": ["Plane-wave PAW DFT in our DFT code, in periodic amorphous cells of about 72 metal atoms that a learned potential quenched and r²SCAN relaxed. r²SCAN found the structures, and the hybrids are single points there. DD-PBE0 has 1/ε∞ of exact exchange, and HISS is a double range-separated hybrid. Each site is an O that was chosen at random, apart from its cell's others. \"HSE06, relaxed\" is no single point, but has each structure converged again in HSE06. At each charge DFT relaxed starting structures about the site. Where a first round of those gave a form of the wanted sort, with an even number of electrons, a learned potential proposed more. The lowest form of that sort was taken, which needn't be the lowest in the cell. Where hops were searched, it then settled, step by step, into any lower minimum that it reaches with its charge kept, either over less than 0.2 eV or, if that minimum is no hop away, by a way no higher than its lowest hop. The film wasn't annealed about it. At +1 it's the ion Cl⁻ at the chosen O's site, or within 2.5 Å of it. At −1, r²SCAN searched for a form that traps two further electrons on metals, of which one lies within 4.2 Å of that site or of the ion. Where there is none, or the level (+1/−1) lies over the conduction edge, it's a shallow donor as far as this search shows, and any such trap is at most metastable. Its starts had the ion at or beside its site, so that form and level are for an ion that has had no time to diffuse away. Parting into a neutral vacancy and a distant ion is often lower, and is estimated apart, where both were calculated. That adds the vacancy's formation energy to that of the added ion that is its cell's lowest in r²SCAN, with no interaction or barrier. Charge 0 wasn't searched, since all three traps of one electron that we tested gave it to the band in a larger cell. A formation energy has the Fermi level at the same method's conduction edge, counts Cl from ½Cl₂ and O from ½O₂ at rest, and has Kumagai and Oba's correction for a charge's images. A level (q/q′) is the Fermi level at which those charges' lowest forms tie. Unless they say otherwise, levels are counted from the same method's conduction edge in the perfect cell, with its atoms at rest, so a positive one is in the band. The valence edge is that cell's highest filled level, and a level under it means that the holes would rather be in the band. Two charges' forms may lie at different places, and what is calculated from both then includes the energy of that move. A site that has no such form, as one that traps nothing, has no value. Two sites that lead to one form count once. The methods share their sites, so they can agree on a difference that is only the sites' scatter. At 30 sites of ten such defects in three compositions, r²SCAN's search was repeated with up to twice the starts and other random shakes. Of their 55 forms, 51 kept their energy within 0.05 eV. The other four differed by 0.3 to 0.5 eV (20 to 35% of r²SCAN's mean gap), two each way, so a search can miss a lower form. The two that fell were among the five traps beside F or Cl, so the level (+1/−1) may well be too high, there by 0.15 eV. In cells four times as large, relaxed again in r²SCAN at the lower cutoff and with no new search, 55 formation energies moved by 0.13 eV, and 39 levels by 0.12 (root mean squares; both about 9% of that gap). Those of charged added O, of two holes and of two trapped electrons moved by up to 0.5. At the same structures, 16 r²SCAN levels differed in VASP by 0.04 eV, and 47 formation energies by 0.08 (root mean squares; 3 and 6% of that gap). At 15 sites this defect's formation energy at +1 was higher there, by 0.13 eV (9%) on average, for a reason that we haven't traced. From each method's conduction edge, 27 two-electron levels of added O, and of N, F or Cl in an O's place, lay on average 0.60 eV higher in r²SCAN than in the RPA with G₀W₀'s edge, and 0.42 higher in HSE06 (20 and 14% of G₀W₀'s gap). DD-PBE0's and HISS's differed from the RPA's by 2 and 4% of it (root mean squares). No energy or level of this defect in an amorphous film was compared with a measurement, so those and their trends with composition are unchecked. In crystals, the enthalpies of making ZnCl₂, GaCl₃ and InCl₃ from their metals' oxides and Cl₂, with O₂ given off, were compared with measured ones, at 298 K and with r²SCAN's harmonic modes. HSE06's were 0.06 eV off for each Cl (a root mean square; 25% of these small enthalpies), within our bar of 0.2 eV, r²SCAN's 28%, DD-PBE0's 24% and HISS's 9%. HSE06's changes between metals were off by 12% of the measured changes, within our bar of 50%. None has dispersion, which would lower these open crystals, so errors may cancel there. HSE06's gap of amorphous InGaZnO₄ is 21% under measured ones, and DD-PBE0's and HISS's are 8 to 9% over."], "members": [{"member": "In:Ga:Zn = 1:0:1, cooled at 10 K/ps", "note": "Over 4 of 7 sites, with a standard error of about 0.23. Those that have it needn't be typical. Hops were searched at 7 sites, which lets a form settle lower.", "r²SCAN": -2.47, "HSE06": -2.05, "DD-PBE0": -1.78, "HISS": -2.26, "HSE06, relaxed": -2.0}, {"member": "In:Ga:Zn = 2:1:2, cooled at 10 K/ps", "note": "Over 7 of 7 sites, with a standard error of about 0.22. Hops were searched at 7 sites, which lets a form settle lower.", "r²SCAN": -2.37, "HSE06": -1.85, "DD-PBE0": -1.55, "HISS": -1.89, "HSE06, relaxed": -1.8}, {"member": "In:Ga:Zn = 1:1:1, cooled at 10 K/ps", "note": "Over 14 of 16 sites, with a standard error of about 0.15. Hops were searched at 16 sites, which lets a form settle lower.", "r²SCAN": -2.37, "HSE06": -1.89, "DD-PBE0": -1.58, "HISS": -1.94, "HSE06, relaxed": -1.86}, {"member": "In:Ga:Zn = 1:2:1, cooled at 10 K/ps", "note": "Over 6 of 8 sites, with a standard error of about 0.25. Those that have it needn't be typical. Hops were searched at 6 sites, which lets a form settle lower.", "r²SCAN": -2.37, "HSE06": -1.88, "DD-PBE0": -1.55, "HISS": -1.91, "HSE06, relaxed": -1.85}, {"member": "In:Ga:Zn = 1:4:1, cooled at 10 K/ps", "note": "Over 6 of 8 sites, with a standard error of about 0.23. Those that have it needn't be typical. Hops were searched at 8 sites, which lets a form settle lower.", "r²SCAN": -2.04, "HSE06": -1.52, "DD-PBE0": -1.16, "HISS": -1.49, "HSE06, relaxed": -1.49}], "agreement": {"margin": 0.35, "all methods": {"on_each_member's_sign": {"agree": 5, "disagree": 0}, "on_each_pair's_order": {"agree": 1, "disagree": 0, "too_close_to_tell": 9}}, "HSE06 against r²SCAN": {"on_each_member's_sign": {"agree": 5, "disagree": 0}, "on_each_pair's_order": {"agree": 1, "disagree": 0, "too_close_to_tell": 9}, "mean_difference": 0.486, "mean_absolute_difference_as_percent_of_the_mean_size": 20.9, "mean_absolute_difference_in_changes_between_members_as_percent_of_their_mean_size": null}, "DD-PBE0 against r²SCAN": {"on_each_member's_sign": {"agree": 5, "disagree": 0}, "on_each_pair's_order": {"agree": 1, "disagree": 0, "too_close_to_tell": 9}, "mean_difference": 0.8, "mean_absolute_difference_as_percent_of_the_mean_size": 34.4, "mean_absolute_difference_in_changes_between_members_as_percent_of_their_mean_size": null}, "HISS against r²SCAN": {"on_each_member's_sign": {"agree": 5, "disagree": 0}, "on_each_pair's_order": {"agree": 1, "disagree": 0, "too_close_to_tell": 9}, "mean_difference": 0.426, "mean_absolute_difference_as_percent_of_the_mean_size": 18.3, "mean_absolute_difference_in_changes_between_members_as_percent_of_their_mean_size": null}, "HSE06, relaxed against r²SCAN": {"on_each_member's_sign": {"agree": 5, "disagree": 0}, "on_each_pair's_order": {"agree": 1, "disagree": 0, "too_close_to_tell": 9}, "mean_difference": 0.524, "mean_absolute_difference_as_percent_of_the_mean_size": 22.5, "mean_absolute_difference_in_changes_between_members_as_percent_of_their_mean_size": null}}}, {"quantity": "the mean over sites of the energy of filling the same site's vacancy from ½Cl₂, from charge +2 to +1, with electrons at the conduction edge, in eV", "methods_and_checks": ["Plane-wave PAW DFT in our DFT code, in periodic amorphous cells of about 72 metal atoms that a learned potential quenched and r²SCAN relaxed. r²SCAN found the structures, and the hybrids are single points there. DD-PBE0 has 1/ε∞ of exact exchange, and HISS is a double range-separated hybrid. Each site is an O that was chosen at random, apart from its cell's others. \"HSE06, relaxed\" is no single point, but has each structure converged again in HSE06. At each charge DFT relaxed starting structures about the site. Where a first round of those gave a form of the wanted sort, with an even number of electrons, a learned potential proposed more. The lowest form of that sort was taken, which needn't be the lowest in the cell. Where hops were searched, it then settled, step by step, into any lower minimum that it reaches with its charge kept, either over less than 0.2 eV or, if that minimum is no hop away, by a way no higher than its lowest hop. The film wasn't annealed about it. At +1 it's the ion Cl⁻ at the chosen O's site, or within 2.5 Å of it. At −1, r²SCAN searched for a form that traps two further electrons on metals, of which one lies within 4.2 Å of that site or of the ion. Where there is none, or the level (+1/−1) lies over the conduction edge, it's a shallow donor as far as this search shows, and any such trap is at most metastable. Its starts had the ion at or beside its site, so that form and level are for an ion that has had no time to diffuse away. Parting into a neutral vacancy and a distant ion is often lower, and is estimated apart, where both were calculated. That adds the vacancy's formation energy to that of the added ion that is its cell's lowest in r²SCAN, with no interaction or barrier. Charge 0 wasn't searched, since all three traps of one electron that we tested gave it to the band in a larger cell. A formation energy has the Fermi level at the same method's conduction edge, counts Cl from ½Cl₂ and O from ½O₂ at rest, and has Kumagai and Oba's correction for a charge's images. A level (q/q′) is the Fermi level at which those charges' lowest forms tie. Unless they say otherwise, levels are counted from the same method's conduction edge in the perfect cell, with its atoms at rest, so a positive one is in the band. The valence edge is that cell's highest filled level, and a level under it means that the holes would rather be in the band. Two charges' forms may lie at different places, and what is calculated from both then includes the energy of that move. A site that has no such form, as one that traps nothing, has no value. Two sites that lead to one form count once. The methods share their sites, so they can agree on a difference that is only the sites' scatter. At 30 sites of ten such defects in three compositions, r²SCAN's search was repeated with up to twice the starts and other random shakes. Of their 55 forms, 51 kept their energy within 0.05 eV. The other four differed by 0.3 to 0.5 eV (20 to 35% of r²SCAN's mean gap), two each way, so a search can miss a lower form. The two that fell were among the five traps beside F or Cl, so the level (+1/−1) may well be too high, there by 0.15 eV. In cells four times as large, relaxed again in r²SCAN at the lower cutoff and with no new search, 55 formation energies moved by 0.13 eV, and 39 levels by 0.12 (root mean squares; both about 9% of that gap). Those of charged added O, of two holes and of two trapped electrons moved by up to 0.5. At the same structures, 16 r²SCAN levels differed in VASP by 0.04 eV, and 47 formation energies by 0.08 (root mean squares; 3 and 6% of that gap). At 15 sites this defect's formation energy at +1 was higher there, by 0.13 eV (9%) on average, for a reason that we haven't traced. From each method's conduction edge, 27 two-electron levels of added O, and of N, F or Cl in an O's place, lay on average 0.60 eV higher in r²SCAN than in the RPA with G₀W₀'s edge, and 0.42 higher in HSE06 (20 and 14% of G₀W₀'s gap). DD-PBE0's and HISS's differed from the RPA's by 2 and 4% of it (root mean squares). No energy or level of this defect in an amorphous film was compared with a measurement, so those and their trends with composition are unchecked. In crystals, the enthalpies of making ZnCl₂, GaCl₃ and InCl₃ from their metals' oxides and Cl₂, with O₂ given off, were compared with measured ones, at 298 K and with r²SCAN's harmonic modes. HSE06's were 0.06 eV off for each Cl (a root mean square; 25% of these small enthalpies), within our bar of 0.2 eV, r²SCAN's 28%, DD-PBE0's 24% and HISS's 9%. HSE06's changes between metals were off by 12% of the measured changes, within our bar of 50%. None has dispersion, which would lower these open crystals, so errors may cancel there. HSE06's gap of amorphous InGaZnO₄ is 21% under measured ones, and DD-PBE0's and HISS's are 8 to 9% over."], "members": [{"member": "In:Ga:Zn = 1:0:1, cooled at 10 K/ps", "note": "Over 5 of 7 sites, with a standard error of about 0.26. Those that have it needn't be typical. Hops were searched at 7 sites, which lets a form settle lower.", "r²SCAN": -1.72, "HSE06": -1.66, "DD-PBE0": -1.97, "HISS": -2.43, "HSE06, relaxed": -1.69}, {"member": "In:Ga:Zn = 2:1:2, cooled at 10 K/ps", "note": "Over 6 of 7 sites, with a standard error of about 0.22. Hops were searched at 7 sites, which lets a form settle lower.", "r²SCAN": -1.99, "HSE06": -1.85, "DD-PBE0": -2.25, "HISS": -2.47, "HSE06, relaxed": -1.87}, {"member": "In:Ga:Zn = 1:1:1, cooled at 10 K/ps", "note": "Over 14 of 16 sites, with a standard error of about 0.16. Hops were searched at 16 sites, which lets a form settle lower.", "r²SCAN": -2.04, "HSE06": -1.96, "DD-PBE0": -2.43, "HISS": -2.64, "HSE06, relaxed": -1.99}, {"member": "In:Ga:Zn = 1:2:1, cooled at 10 K/ps", "note": "Over 6 of 8 sites, with a standard error of about 0.22. Those that have it needn't be typical. Hops were searched at 6 sites, which lets a form settle lower.", "r²SCAN": -2.43, "HSE06": -2.38, "DD-PBE0": -2.92, "HISS": -3.05, "HSE06, relaxed": -2.42}, {"member": "In:Ga:Zn = 1:4:1, cooled at 10 K/ps", "note": "Over 6 of 8 sites, with a standard error of about 0.28. Those that have it needn't be typical. Hops were searched at 8 sites, which lets a form settle lower.", "r²SCAN": -2.12, "HSE06": -2.05, "DD-PBE0": -2.63, "HISS": -2.73, "HSE06, relaxed": -2.08}], "agreement": {"margin": 0.39, "all methods": {"on_each_member's_sign": {"agree": 5, "disagree": 0}, "on_each_pair's_order": {"agree": 2, "disagree": 0, "too_close_to_tell": 8}}, "HSE06 against r²SCAN": {"on_each_member's_sign": {"agree": 5, "disagree": 0}, "on_each_pair's_order": {"agree": 2, "disagree": 0, "too_close_to_tell": 8}, "mean_difference": 0.08, "mean_absolute_difference_as_percent_of_the_mean_size": 3.9, "mean_absolute_difference_in_changes_between_members_as_percent_of_their_mean_size": null}, "DD-PBE0 against r²SCAN": {"on_each_member's_sign": {"agree": 5, "disagree": 0}, "on_each_pair's_order": {"agree": 3, "disagree": 0, "too_close_to_tell": 7}, "mean_difference": -0.38, "mean_absolute_difference_as_percent_of_the_mean_size": 18.4, "mean_absolute_difference_in_changes_between_members_as_percent_of_their_mean_size": null}, "HISS against r²SCAN": {"on_each_member's_sign": {"agree": 5, "disagree": 0}, "on_each_pair's_order": {"agree": 2, "disagree": 0, "too_close_to_tell": 8}, "mean_difference": -0.604, "mean_absolute_difference_as_percent_of_the_mean_size": 29.3, "mean_absolute_difference_in_changes_between_members_as_percent_of_their_mean_size": null}, "HSE06, relaxed against r²SCAN": {"on_each_member's_sign": {"agree": 5, "disagree": 0}, "on_each_pair's_order": {"agree": 2, "disagree": 0, "too_close_to_tell": 8}, "mean_difference": 0.05, "mean_absolute_difference_as_percent_of_the_mean_size": 2.4, "mean_absolute_difference_in_changes_between_members_as_percent_of_their_mean_size": null}}}]}